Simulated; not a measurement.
{"formula": "C5H5CuN4", "space_group": "Pca2_1", "property": "effective masses", "method": {"name": "r²SCAN+rVV10 without spin–orbit coupling or phonons, as the bare bands' conductivity masses, averaged over each edge's carriers at 300 K", "program": "The DFT code and BoltzTraP2 26.3.1"}, "notes": ["A carrier's mass is the harmonic mean over directions.", "The distance to the next band is the least at one k-point, among the states within 0.1 eV of the edge.", "Coordinates of k are in the reciprocal axes of the conventional cell.", "The remaining notes are on the crystal's structure and ground state.", "The gap in r²SCAN+rVV10 is typically 20 to 30% too narrow, by our tests."], "caution": "Some of these results are doubtful; see the notes after them.", "structure": {"cell": {"a": 11.292, "b": 6.812, "c": 7.896}, "sites": [["Cu", "4a", 0.0115, 0.2145, 0], ["C", "4a", -0.0002, 0.9804, 0.3361], ["C", "4a", 0.1308, 0.4155, 0.5503], ["C", "4a", 0.166, 0.5608, 0.9319], ["C", "4a", 0.2307, 0.6675, 0.4233], ["C", "4a", 0.2361, 0.3033, 0.556], ["N", "4a", 0.0034, 0.0989, 0.2284], ["N", "4a", 0.1281, 0.5946, 0.4855], ["N", "4a", 0.1609, 0.3795, 0.9986], ["N", "4a", 0.2358, 0.1198, 0.6168], ["H", "4a", 0.0498, 0.3554, 0.6032], ["H", "4a", 0.0843, 0.622, 0.883], ["H", "4a", 0.1605, 0.0613, 0.6644], ["H", "4a", 0.1855, 0.054, 0.139], ["H", "4a", 0.2285, 0.814, 0.3707]], "relaxed_in": "r²SCAN+rVV10", "starting_structure": "a measured one from the Crystallography Open Database"}, "values": {"electron_mass_mₑ": 12, "electron_masses_by_direction_mₑ": {"along c": 4.7, "along a": 45, "along b": 50}, "electron_density_of_states_mass_mₑ": 11, "effective_density_of_conduction_states_at_300_K_per_cm3": 9.1e+20, "conduction_bottom_at": "zone-boundary point k = (0, 0.5, 0)", "distance_to_the_next_conduction_band_eV": 0.0, "hole_mass_mₑ": 4.3, "hole_masses_by_direction_mₑ": {"along c": 3.1, "along a": 5.3, "along b": 5.4}, "hole_density_of_states_mass_mₑ": 9.4, "effective_density_of_valence_states_at_300_K_per_cm3": 7.3e+20, "valence_top_at": "near k = (0, 0, 0.33)", "distance_to_the_next_valence_band_eV": 0.0}, "ground_state": {"method": "r²SCAN+rVV10", "program": "dft", "energy_above_hull_meV_per_atom": 196, "magnetic_order": "none"}, "notes_on_the_results": {"notes": ["The remaining notes are on the crystal's structure and ground state.", "Its volume ends 7% smaller than in the measured structure from which it began."], "on_the_method": {"known_error": "We have no test on bands as narrow as its electrons' and holes', whose masses depend strongly on the functional, and whose real carriers often hop as small polarons."}}, "run_times": {"this_property": ["r²SCAN+rVV10 single point with band energies, 6 runs (60 atoms, 18 k-points): from 15 s (bands at 9 k-points) to 2.3 min (bands at 320 k-points) on 16 vCPUs (AMD EPYC), summing to 7.6 min.", "BoltzTraP2, band interpolation and Boltzmann transport (60 atoms, 12 bands, 400 irreducible k-points): 8 s on 4 vCPUs (AMD EPYC).", "Together these used 2.0 vCPU-hours."]}}